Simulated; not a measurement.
{"formula": "NH4WCl6", "space_group": "C2/c", "property": "electric field gradients and quadrupole couplings", "method": {"name": "r²SCAN+U+rVV10 (U = 3 eV on W)", "program": "dft", "known_error": "In our tests on 74 crystals, none a known magnet or with a U, 83 quadrupole couplings lay typically 10% from the measured ones, but small ones can be far off, and in four salts with nearly degenerate d orbitals Fe's Mössbauer splittings were mostly 1.6 to 3 times too large."}, "notes": ["The gradients are for atoms at rest. Vzz is the tensor's principal value of largest size. A coupling is the size of eQVzz/h, for the isotope's tabulated quadrupole moment Q (Stone, IAEA, INDC(NDS)-0833, 2021). A site's number counts its element's sites in the structure's order.", "Spin–orbit coupling is left out, which can move the gradients at and beside W. In our tests it moved some heavy elements' by next to nothing, and Bi's in Bi₂Se₃ by over half.", "We haven't compared a gradient at W with measurement, so the known error doesn't cover it.", "The gradients are those of the magnetic state, whose order, uneven filling of the orbitals or slight distortion can give a site a gradient or an asymmetry that the structure's symmetry forbids. Where it makes a site's atoms differ, the largest is given. An NQR line leaves out the hyperfine field of that order, which would split it.", "Our tests had no ²H, and no ¹⁴N in a molecule. Where water or a CH₃, NH₃ or NH₄ group turns, a measured coupling is an average, and can be far smaller.", "The remaining notes are on the crystal's structure and ground state.", "The magnetic orders were compared without spin–orbit coupling, which is strong on W, and can change which is lowest.", "r²SCAN+U+rVV10 can choose the wrong magnetic order, or give one to a crystal that really has none.", "A U can give moments to a compound with one d electron that really has none, as it does the metal SrVO₃, and VO₂, whose ions really pair."], "caution": "Some of these results are doubtful; see the notes after them.", "structure": {"cell": {"a": 11.638, "b": 6.186, "c": 11.819, "beta": 100.68}, "sites": [["N", "4e", 0, 0.1052, 0.25], ["H", "8f", 0.0309, -0.0101, 0.8199], ["H", "8f", 0.0669, 0.2002, 0.2315], ["W", "4c", 0.25, 0.25, 0], ["Cl", "8f", 0.0795, 0.3985, 0.8963], ["Cl", "8f", 0.147, 0.0618, 0.5336], ["Cl", "8f", 0.2099, 0.4081, 0.17]], "relaxed_in": "r²SCAN+U+rVV10 (U = 3 eV on W)", "starting_structure": "a measured one from the Crystallography Open Database"}, "values": {"sites": {"N": {"Vzz_1e21_V_per_m2": 0.26, "asymmetry": 0.99, "isotope": "14N", "quadrupole_coupling_size_MHz": 0.127, "highest_NQR_line_MHz": 0.127}, "H1": {"Vzz_1e21_V_per_m2": 3.18, "asymmetry": 0.0, "isotope": "2H", "quadrupole_coupling_size_MHz": 0.22, "highest_NQR_line_MHz": 0.165}, "H2": {"Vzz_1e21_V_per_m2": 2.93, "asymmetry": 0.0, "isotope": "2H", "quadrupole_coupling_size_MHz": 0.202, "highest_NQR_line_MHz": 0.152}, "W": {"Vzz_1e21_V_per_m2": 27.1, "asymmetry": 0.54}, "Cl1": {"Vzz_1e21_V_per_m2": 11.2, "asymmetry": 0.11, "Vzz_axis": "towards a neighbouring W", "isotope": "35Cl", "quadrupole_coupling_size_MHz": 22.2, "highest_NQR_line_MHz": 11.1}, "Cl2": {"Vzz_1e21_V_per_m2": 12.1, "asymmetry": 0.4, "Vzz_axis": "towards a neighbouring W", "isotope": "35Cl", "quadrupole_coupling_size_MHz": 24.0, "highest_NQR_line_MHz": 12.3}, "Cl3": {"Vzz_1e21_V_per_m2": 12.6, "asymmetry": 0.22, "Vzz_axis": "towards a neighbouring W", "isotope": "35Cl", "quadrupole_coupling_size_MHz": 24.8, "highest_NQR_line_MHz": 12.5}}}, "ground_state": {"method": "r²SCAN+U+rVV10", "program": "dft", "energy_above_hull_meV_per_atom": 0, "magnetic_order": "antiferromagnetic", "kind_of_order_is_decided_in_this_method": false}, "notes_on_the_results": {"notes": ["By Löwdin's projections, Cl1's p orbital along the axis of Vzz holds 1.66 electrons, and the two across it 1.84 each on average; Cl2's p orbital along the axis of Vzz holds 1.66 electrons, and the two across it 1.87 each on average; Cl3's p orbital along the axis of Vzz holds 1.66 electrons, and the two across it 1.87 each on average. These counts move charge from anions to cations, so they compare only between sites with like neighbours, and to about 0.03 electron. In our tests such counts followed large changes of a gradient, but not always those of about 10%.", "Where the asymmetry is near 1, Vzz's sign and axis say little.", "The remaining notes are on the crystal's structure and ground state.", "The magnetic order is undecided, since the lowest states are too close to rank with confidence.", "The gap depends on the order: in r²SCAN+U+rVV10 and on the same k-points, another state, with a net moment of 1.0 μB per formula unit, has a gap that is 0.14 eV narrower.", "The electrons with a U may settle in several states, and this is the lowest that a search found in this cell.", "The gap in r²SCAN+U+rVV10 may be too narrow, but a U on Mo or W can also open a gap in a crystal that is really a metal."]}, "run_times": {"this_property": ["r²SCAN+U+rVV10 single point with electric field gradients (24 atoms, 98 k-points, spin-polarised): 67 s on 16 vCPUs (AMD EPYC).", "r²SCAN+U+rVV10 single point (24 atoms, 98 k-points, spin-polarised): 87 s on 16 vCPUs (AMD EPYC).", "Together these used 41 vCPU-minutes."]}}